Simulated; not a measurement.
{"material": "amorphous Si₅₈N₄₂ at 2.717 g/cm³", "nominal_atomic_percent": {"N": 42.0, "Si": 58.0}, "how_its_cells_were_made": "Learned potentials (NEPs) cooled 6 melts of about 100 atoms (starting temperature 3400 to 3700 K) at 6 to 26 K/ps, at the stated density. Of several coolings of each, the amorphous one of lowest energy was annealed by the learned potential PET-MAD. The amorphous ones were 6 from NEP89. VASP, in r²SCAN+rVV10 without spin, then relaxed each glass's atoms at 0 K. Springs hindered gas molecules from forming while it was hot. The density is an input. So fast a quench leaves far more dangling bonds than a real film has, and the composition may really crystallise or unmix.", "cell": "Number 2 of 6. One cell's values scatter about the glass's.", "atoms_in_the_cell": {"N": 42, "Si": 58}, "structure": {"method": "A learned potential's quench, last relaxed in r²SCAN+rVV10 by our DFT code.", "cubic_cell_side_angstrom": 11.066, "positions_angstrom": {"N": [[5.51, 7.49, 3.03], [8.49, 3.61, 2.9], [6.29, 2.23, 3.95], [3.11, 8.82, 4.06], [8.16, 4.72, 0.18], [3.72, 3.02, 11.04], [3.62, 6.17, 4.78], [2.7, 0.18, 0.08], [2.31, 10.87, 5.74], [7.65, 0.64, 2.28], [5.99, 6.33, 0.46], [0.71, 3.53, 10.45], [9.71, 2.01, 9.04], [3.01, 10.32, 8.53], [9.75, 2.31, 0.84], [1.06, 7.25, 5.24], [9.49, 9.63, 1.79], [5.97, 3.66, 1.47], [0.39, 9.43, 3.77], [1.19, 2.93, 2.13], [2.11, 0.31, 2.92], [5.07, 10.8, 6.69], [8.22, 0.15, 10.77], [4.12, 9.64, 1.68], [6.9, 1.13, 8.39], [10.56, 5.08, 1.5], [4.7, 1.21, 1.96], [10.33, 0.98, 3.07], [8.14, 6.48, 2.35], [6.81, 9.0, 1.08], [10.65, 10.23, 7.83], [5.55, 10.37, 3.86], [5.11, 2.68, 6.53], [5.98, 4.09, 9.61], [6.01, 4.7, 4.25], [3.14, 4.18, 9.03], [0.07, 0.32, 10.26], [3.37, 8.33, 6.72], [4.32, 1.6, 8.83], [0.99, 2.14, 4.83], [5.33, 10.61, 10.32], [1.01, 1.65, 7.65]], "Si": [[0.09, 0.68, 8.55], [2.64, 4.03, 2.41], [1.83, 1.46, 6.22], [7.03, 5.02, 8.43], [6.44, 4.68, 0.13], [9.38, 4.37, 4.52], [0.58, 3.84, 5.08], [4.4, 2.86, 1.5], [6.66, 3.65, 3.02], [9.65, 1.15, 10.62], [4.61, 9.02, 3.19], [8.99, 1.82, 2.33], [3.44, 10.07, 6.86], [0.28, 7.64, 3.72], [10.6, 3.7, 9.14], [0.52, 6.6, 1.63], [6.13, 10.0, 5.48], [8.87, 5.05, 1.67], [3.36, 0.13, 1.67], [1.98, 10.14, 4.17], [8.67, 7.74, 5.7], [2.82, 5.07, 7.64], [8.47, 1.62, 7.76], [5.38, 1.25, 7.53], [6.92, 10.88, 9.6], [6.69, 7.32, 1.73], [10.93, 7.04, 6.55], [3.71, 7.27, 8.3], [4.45, 3.19, 9.5], [3.43, 3.2, 6.24], [10.61, 8.67, 0.76], [6.09, 7.24, 8.14], [3.79, 0.22, 9.74], [2.79, 4.63, 4.55], [2.37, 4.09, 10.54], [8.0, 10.29, 1.21], [7.74, 8.9, 8.69], [2.17, 8.9, 9.2], [9.53, 7.78, 9.83], [8.52, 9.98, 5.07], [2.61, 5.91, 0.92], [6.35, 7.67, 5.96], [6.02, 0.78, 3.04], [8.95, 5.34, 9.79], [10.04, 10.33, 3.31], [0.93, 1.59, 3.19], [1.23, 10.23, 10.9], [9.06, 10.45, 7.19], [2.78, 7.61, 5.27], [5.18, 9.24, 0.35], [5.33, 6.32, 4.38], [4.49, 6.98, 10.77], [9.14, 6.66, 3.83], [6.2, 3.25, 5.36], [8.11, 3.68, 6.54], [0.04, 3.46, 0.97], [0.43, 4.79, 7.23], [0.08, 8.59, 8.26]]}}, "density": {"method": "It's an input.", "g_per_cm3": 2.72}, "pressure": {"method": "The static pressure at that density, in r²SCAN+rVV10 by our DFT code.", "known_error": "It was within 1.5 GPa of VASP's in 19 films. It depends on the quench, and isn't a prediction of a deposited film's stress.", "gpa": -3.9}, "thermal_conductivity": {"method": "Calculated by the harmonic theory of Allen and Feldman, in r²SCAN+rVV10 without spin, by our plane-wave PAW DFT code. That relaxed the cell's atoms again at its volume, to 0.003 eV/Å, and found its force constants by perturbation theory, at 500 eV and the k-point (¼, ¼, ¼). They were interpolated to 4×4×4 wavevectors, with the long-ranged forces of the Born charges. A mode's diffusivity sums its couplings to the others by the heat flux, and we gave that sum's delta function a Gaussian's standard deviation of 1.5 meV, which is four spacings of the lower half of the modes. The modes have Bose–Einstein statistics, and the structure is frozen at every temperature. Anharmonicity, the long free paths of sound waves, any electrons' heat and a film's interfaces are left out.", "known_error": "It failed its check, and can read far too low. For 17 films of silicon nitride, silicon and carbon at room temperature, it gave a median 0.7 of the measured value, and 0.4 to 1.0 for eight in ten. It told them apart no better than one constant does. Hydrogenated silicon came out at a third of the measured value, and a bulk diamond-like carbon at under a tenth. Three carbon films read 0.8 to 1.5 at room temperature, and 0.4 to 0.9 at 100 K.", "cautions": ["Some of these results are doubtful; see the notes after them."], "at_300_k_w_per_m_k": 1.14, "along_x_y_and_z_at_300_k_w_per_m_k": [1.24, 1.13, 1.05], "by_temperature_w_per_m_k": {"100 K": 0.504, "150 K": 0.759, "200 K": 0.935, "250 K": 1.06, "300 K": 1.14, "400 K": 1.25, "500 K": 1.31, "600 K": 1.34}, "notes_on_the_results": {"cautions": ["In this cell, halving or doubling the Gaussian changes the value at 300 K by 11%.", "In this cell, halving or doubling the Gaussian changes the value at 100 K by 22%."]}}, "dielectric_response": {"method": "Perturbation theory in r²SCAN+rVV10 by our DFT code, on a shifted 2×2×2 mesh, with the ions' part from the harmonic modes at Γ. One soft mode can dominate that part in a cell.", "known_error": "These weren't checked against measurements, and defect levels in a quenched cell's gap can inflate them. In 16 cells the electronic constant was a median 7% above that of a method in VASP, and the static one 11%.", "electronic_dielectric_constant": 7.57, "static_dielectric_constant": 11.4, "mean_born_charges_e": {"N": -2.94, "Si": 2.13}}, "run_times": ["r²SCAN+rVV10 relaxation, perturbation theory with a field and Allen–Feldman sums in our DFT code (100 atoms): 700 s on 16 vCPUs (AMD EPYC)."]}